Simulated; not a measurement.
{"formula": "YAuOTe", "space_group": "P4/nmm", "property": "effective masses", "method": {"name": "r²SCAN without spin–orbit coupling or phonons, as the bare bands' conductivity masses, averaged over each edge's carriers at 300 K", "program": "The DFT code and BoltzTraP2 26.3.1", "known_error": "In our tests against HSE06 with spin–orbit coupling, r²SCAN's mean masses were 8% off for the electrons of 12 semiconductors and 13% off for the holes of nine, which were mostly too light."}, "notes": ["A carrier's mass is the harmonic mean over directions.", "The distance to the next band is the least at one k-point, among the states within 0.1 eV of the edge.", "Spin–orbit coupling on its heavy atoms can change the masses markedly.", "Coordinates of k are in the reciprocal axes of the conventional cell.", "The remaining notes are on the crystal's structure and ground state.", "With spin–orbit coupling a gap in r²SCAN is usually too narrow, so it needn't be nearer the real one than the gap without."], "caution": "Some of these results are doubtful; see the notes after them.", "structure": {"origin_choice": 2, "cell": {"a": 4.007, "c": 10.123}, "sites": [["Y", "2c", 0.25, 0.25, 0.3946], ["Au", "2a", 0.75, 0.25, 0], ["O", "2b", 0.75, 0.25, 0.5], ["Te", "2c", 0.25, 0.25, 0.7872]], "relaxed_in": "r²SCAN", "starting_structure": "a calculated one from the Open Quantum Materials Database"}, "values": {"electron_mass_mₑ": 0.58, "electron_masses_by_direction_mₑ": {"in the ab plane": 0.61, "along c": 0.53}, "electron_density_of_states_mass_mₑ": 1.5, "effective_density_of_conduction_states_at_300_K_per_cm3": 4.7e+19, "conduction_bottom_at": "near k = (0.45, 0, 0.5)", "distance_to_the_next_conduction_band_eV": 0.0, "hole_mass_mₑ": 0.48, "hole_masses_by_direction_mₑ": {"in the ab plane": 0.36, "along c": 1.6}, "hole_density_of_states_mass_mₑ": 2.9, "effective_density_of_valence_states_at_300_K_per_cm3": 1.2e+20, "valence_top_at": "near k = (0.25, 0, 0)", "distance_to_the_next_valence_band_eV": 0.0}, "ground_state": {"method": "r²SCAN", "program": "dft", "energy_above_hull_meV_per_atom": 137, "magnetic_order": "none"}, "notes_on_the_results": {"notes": ["With spin–orbit coupling the valence top is at Γ, so the holes' masses may differ from these.", "The remaining notes are on the crystal's structure and ground state.", "Without spin–orbit coupling, a narrow gap in r²SCAN of a compound of Sb, Te, Hg or Tl can be too wide as well as too narrow."]}, "run_times": {"this_property": ["r²SCAN single point with band energies, 2 runs (8 atoms, 64 k-points): 6 s (bands at 1 k-point) and 10 s (bands at 42 k-points) on 4 vCPUs (Intel Xeon).", "r²SCAN single point with band energies, 5 runs (8 atoms, 64 k-points): from 5 s (bands at 251 k-points) to 8 s (bands at 320 k-points) on 16 vCPUs (AMD EPYC), summing to 32 s.", "BoltzTraP2, band interpolation and Boltzmann transport (8 atoms, 4 bands, 690 irreducible k-points): 21 s on 4 vCPUs (AMD EPYC).", "Together these used 11 vCPU-minutes."]}}